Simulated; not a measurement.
{"formula": "TeSe2", "space_group": "R-3m", "property": "Bader charges", "method": {"name": "r²SCAN+rVV10, with Bader's analysis of the density", "program": "our DFT code", "known_error": "In our tests on over 100 crystals, our DFT code's and VASP's mean charges of an element differed by 0.01 e in the median, and by about 0.3 e at most, in perchlorates, where our DFT code's match a calculation with all the electrons."}, "notes": ["A Bader charge is not an oxidation state: in a salt it's usually smaller, and in an alloy it also counts how the atoms share the space.", "Our own script averages the atoms' charges, and gives any maximum of the density on a bond between two like atoms of a non-metal or metalloid to those atoms.", "The values leave out spin–orbit coupling.", "The remaining notes are on the crystal's structure and ground state.", "The ground state's two gaps alone don't show whether spin–orbit coupling has inverted the bands.", "With spin–orbit coupling a gap in r²SCAN+rVV10 is usually too narrow, unless the bands are inverted, so it needn't be nearer the real one than the gap without."], "caution": "The crystal's structure or ground state is in some doubt; see the notes after the results.", "values": {"mean_charges_e": {"Te": 0.89, "Se": -0.44}, "mean_basin_volumes_Å3": {"Te": 22.1, "Se": 31.0}}, "structure": {"cell": {"a": 3.937, "c": 18.793}, "sites": [["Te", "3a", 0, 0, 0], ["Se", "6c", 0, 0, 0.2448]], "relaxed_in": "r²SCAN+rVV10", "starting_structure": "a calculated one from the Alexandria database"}, "ground_state": {"method": "r²SCAN+rVV10", "program": "our DFT code", "energy_above_hull_meV_per_atom": 18, "magnetic_order": "none"}, "notes_on_the_results": {"notes": ["The remaining notes are on the crystal's structure and ground state.", "The crystal lies 18 meV per atom above another structure of this formula, one from the Materials Project in space group C2, whose strongest bonds, judged by their lengths, form chains.", "In r²SCAN+rVV10, a gap as narrow as this crystal's is often half the real one, or less."]}, "run_times": {"this_property": ["Our DFT code, r²SCAN+rVV10 single point with Bader charges (3 atoms, 500 k-points): 4 s on 4 vCPUs (AMD EPYC)."]}}